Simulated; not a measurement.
{"material": "amorphous ZrO₂", "defect": "Mo in place of Zr", "method": "These results are calculated by density functional theory, in the hybrid HSE06 unless a key names another functional. The film is modelled by 6 periodic cells, with no surface, which were chosen from 12 for a low energy and a wide gap. First the learned potential PET-MAD-S 1.6 quenched them from the melt at about 70 K/ps, with springs to keep hot anions from pairing. r²SCAN then aged each by keeping whichever of over 100 local disturbances lowered it, and r²SCAN+rVV10 relaxed it to zero stress. Plain r²SCAN then relaxed its atoms once more. Each site is a random Zr atom of a cell. The film only relaxes about the defect, and isn't melted or annealed with it, so an impurity that was there during growth may be bonded otherwise. Our plane-wave PAW DFT code relaxed each charge at fixed volume and spin, first in r²SCAN (500 eV) from distorted starts and from the neighbouring charges' structures, and then in HSE06 (450 eV) from the best of those, at Γ. Spin–orbit coupling and zero-point motion are left out. Charged cells have Kumagai and Oba's correction, and vertical levels that of Gake et al., both in our own code, with the film's dielectric constants from perturbation theory in r²SCAN, at Γ in one to three of its cells.", "known_error": "In our tests, mostly on vacancies, H and main-group guests in oxides and nitrides, a site's thermodynamic level in HSE06 moved by 0.05 eV in VASP at the same structures (root mean square), by 0.2 in a cell four times as large, and by 0.2 with 60% more starts, which moved a mean of six sites by 0.1. Most hardly moved, and a few by 1 eV or more. Those starts moved HSE06's vertical levels by 0.4 eV, and formation energies in both HSE06 and r²SCAN by 0.2, apart from two sites in Si₃N₄. Where we compared them, HSE06's gaps of such cells lay from about 1.5 eV under measured ones (SiO₂ and AlN) to about 1 over (Nb₂O₅), so whether a level near an edge is in a real film's gap isn't settled.", "check_against_measurements": "In HSE06, eleven vertical levels in amorphous oxides were 0.9 eV from measured absorption, photoemission and detrapping energies (root mean square), which misses our bar of 0.6, though an absorption also has the attraction that these leave out. The error in a change was 1.2 eV, against 2.1 for predicting none. HSE06's thermodynamic levels in two silicate glasses failed against redox potentials in melts: under 80% of pairs were in order, and changes were worse than predicting none. A melt compensates each charge and these cells don't, and the errors follow the defect's charge, by about 1 eV for each unit.", "definitions": "A level is the Fermi level at which two relaxed charges are equal in energy, whatever barrier lies between them. A vertical level keeps the atoms of its first charge, and has no attraction between electron and hole. Each method's edges are its own highest filled and lowest empty levels of the same cell with nothing added. They can be tail states, and they and the film's own traps can lie on the miscoordinated atoms that a fast quench leaves. U is the level at which a charge gains an electron less that at which it loses one. It is given only at sites where every carrier is on or beside the defect, and the spin on the Mo changes in both steps with no bond between anions made or broken, so its mean needn't be the difference of the mean levels. A carrier counts as spread if under about half of it lies in a sphere of 15 atoms' volume. So small a cell can't hold a shallow, hydrogen-like state. A state with no unpaired electron is spin-restricted. Each method has its own state of each charge, which is the lowest that it found, except that one with a spread carrier has to be 0.7 eV lower to count, and one with a carrier trapped elsewhere 0.5 eV. Charges that weren't tried can be lower, as the film itself can trap further carriers. A bond is any contact within 0.45 Å of the covalent radii's sum that no third atom bridges at over 80°. Formation energies have the Fermi level at the method's own valence edge, and exchange atoms with bcc Mo and ω-Zr. They leave out what the glass itself gained, where undoing the defect shows a gain. If the Mo held all the change, its formal valence would be the charge plus 4.", "charges_tried": ["+2", "+1", "0", "−1"], "sites": 6, "levels": [{"charges": "+2/+1", "above_valence_edge_in_hse06_ev": {"mean": 2.34, "standard_deviation": 0.14, "sites": 6}, "below_conduction_edge_in_hse06_ev": {"mean": 2.87, "standard_deviation": 0.21, "sites": 6}, "above_valence_edge_by_site_in_hse06_ev": [2.37, 2.49, 2.37, 2.45, 2.12, 2.24], "above_valence_edge_in_r2scan_ev": {"mean": 1.78, "standard_deviation": 0.13, "sites": 6}}, {"charges": "+1/0", "above_valence_edge_in_hse06_ev": {"mean": 2.98, "standard_deviation": 0.21, "sites": 6}, "below_conduction_edge_in_hse06_ev": {"mean": 2.23, "standard_deviation": 0.21, "sites": 6}, "above_valence_edge_by_site_in_hse06_ev": [3.19, 3.16, 3.12, 2.85, 2.65, 2.9], "above_valence_edge_in_r2scan_ev": {"mean": 2.31, "standard_deviation": 0.2, "sites": 6}}, {"charges": "0/−1", "above_valence_edge_in_hse06_ev": {"mean": 3.65, "standard_deviation": 0.32, "sites": 6}, "below_conduction_edge_in_hse06_ev": {"mean": 1.56, "standard_deviation": 0.39, "sites": 6}, "above_valence_edge_by_site_in_hse06_ev": [3.36, 4.01, 3.82, 3.96, 3.3, 3.42], "above_valence_edge_in_r2scan_ev": {"mean": 2.98, "standard_deviation": 0.29, "sites": 6}}], "vertical_levels": [{"from_charge": "+2", "to_charge": "+1", "above_valence_edge_in_hse06_ev": {"mean": 3.5, "standard_deviation": 0.2, "sites": 6}, "below_conduction_edge_in_hse06_ev": {"mean": 1.71, "standard_deviation": 0.18, "sites": 6}, "above_valence_edge_by_site_in_hse06_ev": [3.47, 3.87, 3.43, 3.43, 3.5, 3.29]}, {"from_charge": "+1", "to_charge": "+2", "above_valence_edge_in_hse06_ev": {"mean": 1.19, "standard_deviation": 0.13, "sites": 6}, "below_conduction_edge_in_hse06_ev": {"mean": 4.02, "standard_deviation": 0.21, "sites": 6}, "above_valence_edge_by_site_in_hse06_ev": [1.31, 1.17, 1.29, 1.25, 0.95, 1.17]}, {"from_charge": "+1", "to_charge": "0", "above_valence_edge_in_hse06_ev": {"mean": 4.17, "standard_deviation": 0.21, "sites": 6}, "below_conduction_edge_in_hse06_ev": {"mean": 1.04, "standard_deviation": 0.17, "sites": 6}, "above_valence_edge_by_site_in_hse06_ev": [4.36, 4.44, 4.24, 3.99, 3.97, 4.01]}, {"from_charge": "0", "to_charge": "+1", "above_valence_edge_in_hse06_ev": {"mean": 1.83, "standard_deviation": 0.21, "sites": 6}, "below_conduction_edge_in_hse06_ev": {"mean": 3.38, "standard_deviation": 0.25, "sites": 6}, "above_valence_edge_by_site_in_hse06_ev": [1.91, 2.02, 2.06, 1.8, 1.55, 1.62]}, {"from_charge": "0", "to_charge": "−1", "above_valence_edge_in_hse06_ev": {"mean": 4.82, "standard_deviation": 0.28, "sites": 5}, "below_conduction_edge_in_hse06_ev": {"mean": 0.43, "standard_deviation": 0.28, "sites": 5}, "above_valence_edge_by_site_in_hse06_ev": [4.57, 5.14, 4.97, null, 4.95, 4.47], "notes_on_hse06": ["At 1 of the 6 sites there is no value, as a carrier lay away from the defect, the orbital nearest the gap wasn't the defect's, the changed state wasn't found on it, or a calculation failed. The mean leaves such sites out."]}, {"from_charge": "−1", "to_charge": "0", "above_valence_edge_in_hse06_ev": {"mean": 2.51, "standard_deviation": 0.25, "sites": 6}, "below_conduction_edge_in_hse06_ev": {"mean": 2.7, "standard_deviation": 0.31, "sites": 6}, "above_valence_edge_by_site_in_hse06_ev": [2.35, 2.8, 2.66, 2.7, 2.17, 2.37]}], "u_by_charge_in_hse06_ev": {"+1": {"mean": 0.64, "standard_deviation": 0.15, "sites": 6}, "0": {"mean": 0.67, "standard_deviation": 0.32, "sites": 6}}, "states_in_hse06": [{"charge": "+2", "sites_where_it_is_the_lowest_of_the_charges_tried_somewhere_in_the_gap": 6, "sites_by_unpaired_electrons": {"0": 6}, "bonds_of_the_added_Mo": {"O": {"mean_number": 6.5, "mean_length_angstrom": 1.99}}, "formation_energy_in_r2scan_ev": {"mean": 1.65, "standard_deviation": 0.55, "sites": 6}}, {"charge": "+1", "sites_by_where_its_carriers_lie": {"on or beside the defect": 6}, "sites_where_it_is_the_lowest_of_the_charges_tried_somewhere_in_the_gap": 6, "sites_by_unpaired_electrons": {"1": 6}, "sites_by_element_with_most_spin": {"Mo": 6}, "spin_on_the_added_Mo_where_the_state_has_unpaired_electrons": {"mean": 0.8, "standard_deviation": 0.01, "sites": 6}, "bonds_of_the_added_Mo": {"O": {"mean_number": 6.2, "mean_length_angstrom": 2.02}}, "formation_energy_in_r2scan_ev": {"mean": 3.43, "standard_deviation": 0.49, "sites": 6}}, {"charge": "0", "sites_by_where_its_carriers_lie": {"on or beside the defect": 6}, "sites_where_it_is_the_lowest_of_the_charges_tried_somewhere_in_the_gap": 6, "sites_by_unpaired_electrons": {"2": 6}, "sites_by_element_with_most_spin": {"Mo": 6}, "spin_on_the_added_Mo_where_the_state_has_unpaired_electrons": {"mean": 1.59, "standard_deviation": 0.03, "sites": 6}, "bonds_of_the_added_Mo": {"O": {"mean_number": 6.3, "mean_length_angstrom": 2.09}}, "formation_energy_in_r2scan_ev": {"mean": 5.75, "standard_deviation": 0.36, "sites": 6}}, {"charge": "−1", "sites_by_where_its_carriers_lie": {"on or beside the defect": 6}, "sites_where_it_is_the_lowest_of_the_charges_tried_somewhere_in_the_gap": 6, "sites_by_unpaired_electrons": {"3": 6}, "sites_by_element_with_most_spin": {"Mo": 6}, "spin_on_the_added_Mo_where_the_state_has_unpaired_electrons": {"mean": 2.38, "standard_deviation": 0.03, "sites": 6}, "bonds_of_the_added_Mo": {"O": {"mean_number": 6.0, "mean_length_angstrom": 2.15}}, "formation_energy_in_r2scan_ev": {"mean": 8.72, "standard_deviation": 0.45, "sites": 6}}], "film": {"cells": 6, "atoms_in_a_cell": {"O": 72, "Zr": 36}, "atoms_of_all_its_cells_by_number_of_bonds_in_r2scan": {"O": {"2": 12, "3": 262, "4": 156, "5": 2}, "Zr": {"5": 6, "6": 79, "7": 109, "8": 21, "9": 1}}, "density_in_r2scan_rvv10_g_per_cm3": 5.51, "static_dielectric_constant_in_r2scan": 21.55, "electronic_dielectric_constant_in_r2scan": 4.72, "gap_in_hse06_ev": 5.21, "gap_in_r2scan_ev": 4.05, "cells_found_to_trap_one_hole_stably_with_nothing_added_in_hse06": "6 of 6", "level_of_that_hole_above_valence_edge_in_hse06_ev": {"mean": 0.97, "standard_deviation": 0.06, "sites": 6}, "cells_found_to_trap_one_electron_stably_with_nothing_added_in_hse06": "6 of 6", "level_of_that_electron_above_valence_edge_in_hse06_ev": {"mean": 4.61, "standard_deviation": 0.12, "sites": 6}}, "run_times": ["a batch of r²SCAN relaxations in our DFT code, 92 runs (108 atoms): 10 to 466 s each on 16 vCPUs (AMD EPYC).", "a batch of HSE06 relaxations in our DFT code, 44 runs (108 atoms): 37 to 969 s each on 16 vCPUs (AMD EPYC).", "a batch of HSE06 single points in our DFT code, 6 runs (108 atoms): 428 to 582 s each on 16 vCPUs (AMD EPYC)."]}